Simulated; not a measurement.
{"formula": "Ba2OSe", "space_group": "Pmn2_1", "property": "self-trapping of a carrier as a small polaron", "of": {"carrier": "electron"}, "method": {"name": "r²SCAN+rVV10 supercell at one k-point, searched from several distortions in PBEsol, with the carrier's self-interaction avoided by taking its energy from an orbital of the distorted, neutral cell and its forces from a run with a twentieth of it", "program": "VASP 6.6.1, with our DFT code for the permittivities", "known_error": "In 34 cases in oxides and halides, of which only three were free holes, it agreed with measurement on whether a carrier traps itself."}, "notes": ["A starting distortion around a single atom was calculated for Ba, and for no other element.", "The remaining notes are on the crystal's structure and ground state.", "The gap in r²SCAN+rVV10 is typically 20 to 30% too narrow, by our tests."], "caution": "The crystal's structure or ground state is in some doubt; see the notes after the results.", "values": {"trapping_energy_eV": 0.0}, "structure": {"cell": {"a": 4.107, "b": 8.483, "c": 6.553}, "sites": [["Ba", "2a", 0, 0.07, 0], ["Ba", "2a", 0, 0.6508, 0.0856], ["O", "2a", 0, 0.1251, 0.6207], ["Se", "2a", 0, 0.6479, 0.5933]], "relaxed_in": "r²SCAN+rVV10", "starting_structure": "a calculated one from the Open Quantum Materials Database"}, "ground_state": {"method": "r²SCAN+rVV10", "program": "our DFT code", "energy_above_hull_meV_per_atom": 104, "magnetic_order": "none"}, "notes_on_the_results": {"notes": ["The supercell has 48 atoms, and its images lie 10.7 Å apart. In that cell, at one mean-value k-point, away from Γ, VASP relaxed three starting distortions with PBEsol, in which none bound the electron, and then the likeliest of them with r²SCAN+rVV10. In r²SCAN+rVV10, at that k-point, the undistorted cell's lowest empty orbital is 84% on Ba, 10% on O and 6% on Se, counting only what lies within spheres about the atoms, which would miss much of it if it is s-like.", "No self-trapped electron was found. From the likeliest starting structure it spread too far to count as localised in both functionals, even when the forces that it exerts on the atoms were artificially increased. So the trapping energy is given as 0. A large polaron, wider than the cell, isn't ruled out.", "The remaining notes are on the crystal's structure and ground state.", "Another structure of this formula, one built by analogy with a form of Ba₂OTe, in space group P4/nmm, lies 75 meV per atom below the crystal."]}, "run_times": {"this_property": ["Our DFT code, r²SCAN single point, 2 runs (8 atoms): 15 s (54 k-points) and 27 s (168 k-points) on 4 vCPUs (Intel Xeon).", "Our DFT code, r²SCAN single point with band energies, 2 runs (8 atoms, 54 k-points): 15 s (bands at 4 k-points) and 45 s (bands at 84 k-points) on 4 vCPUs (Intel Xeon).", "Our DFT code, r²SCAN DFPT Γ-point phonons, permittivity and Born charges with their ground state (8 atoms, 72 k-points, further k-points of its own for the field's response): 55 s on 16 vCPUs (Intel Xeon).", "pydefect, finite-size charge corrections: 3 s on 4 vCPUs (AMD EPYC)."]}}